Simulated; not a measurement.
{"formula": "C4H10ClN", "space_group": "Pnma", "property": "relaxed structure and formation energy", "method": {"name": "r²SCAN+rVV10", "program": "dft", "known_error": "On molecular and organic crystals with hydrogen in our tests, none with a Hubbard U, it put 14 formation energies 0.1 eV per atom below their measured enthalpies, and made volumes 5% too small, on average. Its competing phases and elements may have used any of our builds. Put on one zero, their energies agreed within 0.13 meV per atom in nine of ten, but about one magnetic run in fifty ended in another state."}, "notes": ["The hull is built from a list of measured and predicted phases of these elements, in the same method. Most of those were relaxed by a learned potential and then loosely by DFT, which in a few left the potential's cell as it was.", "The formation energy leaves out zero-point energy, which matters with so much hydrogen, and in our tests those of compounds rich in N–H bonds lay 0.06 to 0.19 eV per atom below their measured enthalpies.", "The cohesive energy is relative to free atoms, and not to free molecules.", "An organic compound can lie far above the hull and still keep, since its bonds change only over high barriers.", "The groups are judged by their atoms' distances, and leave out bonds to metals.", "A label such as C1 counts that element's sites, in the structure's order.", "The formation energy is relative to graphite, H₂ molecules, N₂ molecules and Cl₂ molecules.", "Our list of phases has no other structure of this formula, so none was compared.", "In a crystal of molecules, the gap in r²SCAN+rVV10 was typically 35 to 45% narrower than by G₀W₀ in our tests."], "caution": "Some of these results are doubtful; see the notes after them.", "values": {"formation_energy_eV_per_atom": -0.287, "energy_above_hull_meV_per_atom": 99, "cohesive_energy_eV_per_atom": 4.06, "band_gap_eV": 5.67, "gap_is_direct": false, "least_direct_gap_eV": 5.76, "density_g_per_cm3": 1.26, "volume_Å3_per_atom": 8.83, "magnetic_order": "none", "covalent_groups_of_non_metals_per_formula_unit": {"C4H10N": 1}, "dimensions_of_bonding": 0, "is_polar": false, "nearest_neighbours_Å": {"H–N": 1.05, "C–H": 1.09, "H–Cl": 2.03}, "neighbours": {"C1": "2 H at 1.09 Å (108° apart) and 2 C at 1.53 and 1.55 Å (C–C–C 106°)", "C2": "2 H at 1.09 Å (109° apart), 1 N at 1.49 Å and 1 C at 1.53 Å (N–C–C 104°)", "H1 and H2": "1 N at 1.05 Å, facing 1 Cl at 2.03 Å (N–H···Cl 172 to 174°)", "H3, H4, H5 and H6": "1 C at 1.09 Å", "N": "2 H at 1.05 Å (110° apart) and 2 C at 1.49 Å (C–N–C 105°)", "Cl": "2 H at 2.03 Å (85° apart)"}, "lowest_mixture_of_other_formulas": [{"formula": "CH4", "space_group": "I-43m", "share_of_atoms": 0.469, "formation_energy_eV_per_atom": -0.258, "structure_is_from": "the Materials Project"}, {"formula": "NH4Cl", "space_group": "P-43m", "share_of_atoms": 0.375, "formation_energy_eV_per_atom": -0.706, "structure_is_from": "the Materials Project"}, {"formula": "C", "share_of_atoms": 0.156}], "energy_above_that_mixture_meV_per_atom": 99}, "measured": ["Measured at 200 K: a = 7.443 Å, b = 9.410 Å and c = 8.902 Å (Giglmeier et al., Acta Crystallographica E, 2009; COD 2220985). The relaxed volume is 9.4% smaller. In the measured cell, the relaxed fractional coordinates put the farthest atom 0.67 Å from its measured place.", "Measured: volume 9.74 Å³/atom (200 K, diffraction)."], "structure": {"cell": {"a": 7.085, "b": 9.151, "c": 8.716}, "sites": [["C", "8d", 0.2357, 0.1654, 0.1087], ["C", "8d", 0.2617, 0.1205, 0.9412], ["H", "4c", 0.3378, 0.25, 0.7501], ["H", "4c", 0.4974, 0.25, 0.8979], ["H", "8d", 0.1041, 0.1211, 0.1533], ["H", "8d", 0.1259, 0.105, 0.8843], ["H", "8d", 0.1521, 0.5236, 0.424], ["H", "8d", 0.1493, 0.624, 0.6795], ["N", "4c", 0.3538, 0.25, 0.8695], ["Cl", "4c", 0.268, 0.25, 0.524]], "relaxed_in": "r²SCAN+rVV10", "before_relaxation": {"source": "a measured one from the Crystallography Open Database", "space_group": "Pnma", "cell": {"a": 7.443, "b": 9.41, "c": 8.902}, "sites": [["C", "8d", 0.1796, 0.1712, 0.1283], ["C", "8d", 0.2129, 0.1242, 0.9702], ["H", "4c", 0.2659, 0.25, 0.7946], ["H", "4c", 0.4157, 0.25, 0.9065], ["H", "8d", 0.0624, 0.1348, 0.1641], ["H", "8d", 0.0991, 0.0963, 0.9208], ["H", "8d", 0.2032, 0.5427, 0.4677], ["H", "8d", 0.2249, 0.6348, 0.6954], ["N", "4c", 0.2928, 0.25, 0.8955], ["Cl", "4c", 0.2048, 0.25, 0.5561]]}}, "notes_on_the_results": {"notes": ["DFT reaches this structure both by itself and after a learned potential has taken the relaxation's first steps. No distortion of lower symmetry was looked for, except any that an order of spins or orbitals brings, so the crystal may be unstable against one.", "The crystal's relaxation moved far from the starting structure.", "Its volume ends 9% smaller than in the measured structure from which it began. The calculation leaves out thermal and zero-point expansion.", "The strongest bonds, judged by their lengths, form separate C₄H₁₀N groups and single Cl atoms, and the shortest contact between those is H–Cl at 2.03 Å. Between atoms other than H it is N–Cl at 3.07 Å.", "No moments survive from a start with parallel spins.", "The band gap is indirect, from a point near k = (0.42, 0, 0) to Γ. The least direct gap lies at Γ. Here k is in the reciprocal axes of the conventional cell."]}, "run_times": {"relaxation_and_ground_state": ["The learned potential PET-MAD, first guess at the structure, which DFT may not use (64 atoms): 30 s on 4 vCPUs (AMD EPYC).", "r²SCAN+rVV10 single point, 2 runs (64 atoms, 3×3×3 k-mesh, spin-polarised): 10 to 12 s each on 16 vCPUs (AMD EPYC).", "r²SCAN+rVV10 relaxation, 4 runs (64 atoms): from 16 s (3×3×3 k-mesh, 9 steps) to 30 s (72 k-points, 2 steps) on 16 vCPUs, summing to 97 s.", "r²SCAN+rVV10 single point with band energies, 3 runs (64 atoms, 16 k-points): from 9 s (bands at 15 k-points) to 17 s (bands at 39 k-points) on 16 vCPUs (AMD EPYC), summing to 36 s.", "Together these used 43 vCPU-minutes."]}}